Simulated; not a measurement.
{"formula": "Y4AuSe2S", "space_group": "P2/m", "property": "Mössbauer parameters", "of": {"nucleus": "197Au"}, "method": {"name": "r²SCAN", "program": "dft", "known_error": "Those of linear gold(I) were 11 to 38% too small, and those of square-planar gold(III) up to 1.9 mm/s off, most of all where the measured one is near zero."}, "notes": ["Spin–orbit coupling is left out, which can move the gradients at and beside Au. In our tests it moved some heavy elements' by next to nothing, and Bi's in Bi₂Se₃ by over half.", "The line was fitted to shifts from −1.47 to +2.45 mm/s, so one outside that range may be further off."], "structure": {"cell": {"a": 7.128, "b": 3.986, "c": 7.139, "beta": 108.79}, "sites": [["Y", "2m", 0.2383, 0, 0.7441], ["Y", "2n", 0.2399, 0.5, 0.2474], ["Au", "1a", 0, 0, 0], ["Se", "1e", 0.5, 0.5, 0], ["Se", "1g", 0.5, 0, 0.5], ["S", "1f", 0, 0.5, 0.5]], "relaxed_in": "r²SCAN", "starting_structure": "a calculated one from the Alexandria database"}, "values": {"sites": {"Au": {"isomer_shift_mm_per_s": null, "quadrupole_splitting_mm_per_s": 3.14, "Vzz_1e21_V_per_m2": 27.2, "asymmetry": 0.75, "Vzz_axis": "along b"}}}, "ground_state": {"method": "r²SCAN", "program": "dft", "energy_above_hull_meV_per_atom": 30, "magnetic_order": "none"}, "notes_on_the_results": {"notes": ["The parameters are for atoms at rest. Velocities are for the γ ray of 77.3 keV. The splitting has the sign of eQVzz, for the ground level's tabulated quadrupole moment Q of +547 mb (Stone, IAEA, INDC(NDS)-0833, 2021).", "At Au the isomer shift comes out as +8.50 mm/s.", "By Löwdin's projections in the DFT code, Au's d orbitals hold 9.52 electrons, and dxy + dx²−y² − (dxz + dyz)/2 − dz² is −0.01, with z along the axis of Vzz. These counts move charge from anions to cations, so they compare only between sites with like neighbours, and to about 0.03 electron. A positive imbalance makes Vzz more positive, but uneven p orbitals, which aren't counted, often outweigh it.", "The isomer shift is against a source in Pt, from the density at the nucleus by a straight line that is fitted to the measured shifts of 12 sites. It misses those by nearly a fifth of their range, so the shift isn't given as a value."]}, "run_times": {"this_property": ["r²SCAN single point with electric field gradients (8 atoms, 2,112 k-points): 1.9 min on 16 vCPUs (Intel Xeon).", "r²SCAN single point with electric field gradients on a coarser k-mesh as a check (8 atoms, 960 k-points): 3.2 min on 4 vCPUs (Intel Xeon).", "r²SCAN single point (8 atoms, 432 k-points): 23 s on 16 vCPUs (AMD EPYC).", "Together these used 50 vCPU-minutes."]}}